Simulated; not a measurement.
{"formula": "CaAl2SiO6", "space_group": "Cc", "property": "pair of antisites", "of": {"defect": "Al and Si on each other's sites", "charge": 0}, "method": {"name": "r²SCAN supercell, relaxed in a fixed cell", "program": "dft", "known_error": "It wasn't checked against measurement; in our tests larger cells changed it by up to 0.52 eV, and may change it by more where the two atoms aren't neighbours or leave their sites."}, "notes": ["Two nearby atoms of unlike elements, from among Al, Ca and Si, were exchanged in a supercell of 120 atoms that repeats every 10.1 Å, and all atoms were relaxed in the fixed cell.", "Only the neutral defect was calculated, though in a crystal with a gap a charged one may cost less.", "An element's sites are numbered in the order in which the structure lists them.", "The remaining notes are on the crystal's structure and ground state.", "The gap in r²SCAN is typically 20 to 30% too narrow, by our tests."], "caution": "Some of these results are doubtful; see the notes after them.", "structure": {"cell": {"a": 9.631, "b": 8.631, "c": 5.268, "beta": 105.91}, "sites": [["Ca", "4a", 0, 0.1866, 0], ["Al", "4a", 0.0081, 0.4107, 0.5208], ["Al", "4a", 0.2972, 0.402, 0.9695], ["Si", "4a", 0.2223, 0.0963, 0.5418], ["O", "4a", 0.1065, 0.4266, 0.8833], ["O", "4a", 0.1402, 0.2576, 0.4626], ["O", "4a", 0.1626, 0.0111, 0.7714], ["O", "4a", 0.3737, 0.4742, 0.7329], ["O", "4a", 0.3719, 0.2226, 0.0802], ["O", "4a", 0.3973, 0.0898, 0.634]], "relaxed_in": "r²SCAN", "starting_structure": "a calculated one from the Materials Project"}, "values": {"energy_to_exchange_two_nearby_atoms_eV": -0.64}, "ground_state": {"method": "r²SCAN", "program": "dft", "energy_above_hull_meV_per_atom": 56, "magnetic_order": "none"}, "notes_on_the_results": {"notes": ["The cheapest pair is Al2–Si (3.42 Å), whose exchange takes −0.64 eV. Since that is below zero, the crystal is lower with some atoms exchanged than in this order.", "The mean distance to the atoms that were nearest to each site goes from 1.75 to 1.63 Å with Si on Al2's site (4 O) and from 1.63 to 1.75 Å with Al on Si's site (4 O).", "The crystal's gap in r²SCAN is 5.61 eV, and the swap leaves no level deep in it, and no free electrons or holes. Its filled levels lie up to about 0.1 eV above the valence band.", "A learned potential (PET-OMat) gave DFT its first guess, and found no other low minimum by pushing the atoms around this pair, leaving aside any in which it goes back. Further pairs were relaxed only with that potential, which puts Al1–Si (3.39 Å), Al1–Si (3.18 Å), Al1–Si (3.21 Å) and 9 more higher, though it can misrank them.", "The remaining notes are on the crystal's structure and ground state.", "Another structure of this formula, one from the Materials Project in space group C2, lies 36 meV per atom below the crystal."]}, "run_times": {"this_property": ["The learned potential PET-OMat, relaxations of a supercell with an antisite pair (120 atoms, 13 defect positions): 1.9 min on 16 vCPUs (Intel Xeon).", "r²SCAN relaxation in a fixed cell, 2 runs (120 atoms, 4 k-points): 33 s (4 steps) and 38 s (5 steps) on 16 vCPUs (Intel Xeon).", "r²SCAN single point, 3 runs (120 atoms): from 29 s (4 k-points, spin-polarised) to 49 s (18 k-points) on 16 vCPUs, summing to 1.9 min.", "r²SCAN single point, 2 runs (20 atoms): 17 s (24 k-points) and 49 s (108 k-points) on 4 vCPUs (Intel Xeon).", "Together these used 84 vCPU-minutes.", "Its runs, timed or not, include those on the perfect crystal."]}}